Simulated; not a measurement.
{"material": "amorphous Ta₅₂Al₄₈ oxide", "family": "optical oxide films and glasses", "design": {"base": "Ta", "second": "Al", "second_percent": 48, "third": null, "third_percent": 0, "fourth": null, "fourth_percent": 0}, "nominal_atomic_percent": {"Al": 15.89, "O": 66.89, "Ta": 17.22}, "method": "One cell of this glass, which learned potentials quenched from the melt and DFT then relaxed. One cell's values scatter about the glass's. Springs kept the hot anions from pairing. So fast a quench leaves more disorder than a real glass has, and the composition may really crystallise or unmix. VASP then calculated the cells in r²SCAN+rVV10 at one k-point, without spin. A cell counts as relaxed if no force is over 0.15 eV/Å. A learned potential proposes how the ions follow a strain or a field, and directions in which it slides are pinned. That can leave one cell's modulus a fifth too high. The moduli are Voigt's averages, an upper bound. Neighbours are counted within 1.32 times the cation's usual distance to its three nearest anions, and their means are over the cations. The mean bond length averages each kind of bond's median. The formation energy is from the elements' crystals and molecules, whose runs had their own cutoff and k-meshes, with no correction. The electrons' responses are plain r²SCAN's. The spectrum is of independent electrons on a finer mesh, with the empty bands raised by HSE06's shift. Tauc's line is fitted where α is 30,000 to 200,000 per cm, and no gap is given where it ends well below the cells' lowest transitions. The index is at 633 nm, from ε∞ in a finite field, with that spectrum's dispersion.", "check_against_measurements": {"summary": "Against measurements on dense films and bulk glasses of oxides and oxynitrides, this method's mean error, and its root-mean-square error in a change, were: density 1% low and 5% (45 cases); Young's modulus 18% low and 21% (29 cases); index 1% high and 3% (34 cases); dielectric constant κ 3% low and 37% (76 cases); Tauc gap 13% low and 23% (31 cases, and 1 with no value). Over amorphous materials of all sorts, they were 1% high and 2% for 50 bond lengths, and 1% high and 13% for 53 coordination numbers. No formation energy or thermal conductivity was compared.", "properties": {"density": {"bar": "met", "least_change_taken_as_resolved": "12%"}, "Young's modulus": {"bar": "missed, with an error in a change of 21% (23% among films), against a bar of 11% and 64% for predicting no change", "least_change_taken_as_resolved": "26%"}, "refractive index": {"bar": "missed, with an error in a change of 4.1% among films, against a bar of 3.5% and 19% for predicting no change", "least_change_taken_as_resolved": "7%"}, "dielectric constant κ": {"bar": "missed, with an error in a change of 37% (45% among films), against a bar of 15% and 90% for predicting no change", "least_change_taken_as_resolved": "57%"}, "Tauc gap": {"bar": "missed, with an error in a change of 23%, against a bar of 9% and 39% for predicting no change", "least_change_taken_as_resolved": "26%"}, "mean bond length": {"bar": "missed, with an error in a change of 2.7% among films, against a bar of 2% and 22% for predicting no change", "least_change_taken_as_resolved": "4%"}, "mean coordination number": {"bar": "missed, with an error in a change of 13% (15% among films), against a bar of 10% and 69% for predicting no change", "least_change_taken_as_resolved": "17%"}}}, "atoms_in_the_cell": {"Al": 17, "O": 68, "Ta": 17}, "density_g_per_cm3": 6.074, "youngs_modulus_gpa": 115.386, "mean_coordination": 5.088, "mean_bond_length_angstrom": 1.889, "formation_energy_ev_per_atom": -3.091, "bulk_modulus_gpa": 91.359, "shear_modulus_gpa": 44.741, "failures": [], "structure_from_the_learned_potential": {"cubic_cell_side_angstrom": 10.954, "positions_angstrom": {"Al": [[1.09, 7.171, 3.041], [3.05, 0.199, 0.902], [0.331, 9.32, 8.281], [0.175, 7.228, 6.009], [6.2, 7.442, 2.847], [3.678, 3.199, 0.331], [2.295, 4.97, 1.639], [8.73, 7.302, 3.922], [2.507, 2.261, 3.273], [8.724, 10.576, 9.678], [4.714, 3.278, 5.873], [6.831, 4.54, 3.677], [8.682, 8.579, 1.065], [0.599, 9.206, 10.91], [3.923, 5.761, 4.072], [5.01, 4.911, 8.718], [2.601, 5.309, 6.8]], "O": [[6.068, 5.82, 9.781], [1.197, 4.181, 7.094], [0.183, 7.495, 10.474], [6.011, 7.457, 0.963], [4.655, 8.328, 2.765], [0.01, 2.606, 9.513], [6.28, 3.966, 5.227], [0.328, 10.067, 6.703], [3.248, 10.003, 4.673], [4.79, 3.456, 9.903], [1.72, 9.248, 9.36], [9.658, 8.192, 5.265], [5.521, 5.662, 3.236], [1.288, 10.709, 0.773], [1.889, 6.883, 6.637], [10.649, 7.674, 7.786], [3.764, 9.665, 0.324], [7.84, 9.415, 10.694], [0.136, 10.095, 3.75], [6.209, 0.967, 8.314], [4.017, 2.151, 7.035], [9.072, 0.749, 2.356], [4.156, 2.168, 4.426], [5.634, 8.718, 9.283], [8.085, 10.405, 5.137], [3.699, 5.922, 1.22], [8.63, 7.014, 0.057], [8.733, 1.266, 10.378], [10.349, 9.907, 9.633], [3.15, 3.438, 2.071], [9.082, 3.957, 0.756], [1.242, 7.999, 4.63], [3.666, 4.695, 5.512], [10.222, 3.755, 3.572], [3.339, 0.685, 2.596], [3.562, 7.463, 10.173], [5.32, 0.075, 5.826], [8.194, 5.591, 3.22], [7.888, 8.223, 2.61], [0.936, 1.66, 2.505], [8.106, 3.451, 8.678], [3.854, 0.017, 8.94], [3.479, 8.867, 7.325], [8.562, 10.708, 7.911], [8.042, 7.258, 8.517], [10.228, 9.395, 1.252], [5.795, 3.753, 7.559], [5.447, 6.364, 7.328], [10.263, 6.844, 2.936], [6.654, 9.02, 6.915], [10.395, 5.028, 9.341], [10.799, 5.636, 5.358], [3.214, 4.966, 8.395], [2.217, 4.173, 10.82], [9.534, 3.235, 6.383], [2.295, 5.823, 3.322], [7.422, 1.778, 5.885], [8.029, 5.443, 6.574], [7.526, 2.941, 3.251], [1.562, 2.935, 4.652], [3.782, 1.508, 0.038], [1.888, 8.047, 1.699], [4.145, 7.245, 5.009], [7.066, 7.277, 4.781], [6.346, 0.409, 3.358], [9.834, 1.119, 4.834], [2.453, 2.313, 8.905], [0.559, 5.208, 1.529]], "Ta": [[7.621, 3.633, 6.79], [4.605, 0.339, 4.137], [10.026, 10.241, 5.318], [6.954, 7.141, 6.732], [9.859, 6.779, 9.401], [9.246, 2.998, 10.06], [1.518, 3.793, 9.072], [6.983, 10.898, 6.868], [10.882, 0.165, 2.204], [0.076, 3.795, 5.414], [4.486, 1.752, 8.773], [3.731, 7.79, 1.15], [6.725, 7.483, 10.164], [3.716, 9.093, 9.211], [8.006, 1.273, 3.906], [2.916, 8.406, 5.604], [9.833, 4.926, 2.247]]}}, "structure_relaxed_by_dft": {"cubic_cell_side_angstrom": 10.811, "positions_angstrom": {"Al": [[0.972, 7.078, 2.887], [3.063, 0.161, 0.776], [0.472, 8.816, 8.274], [10.771, 6.93, 5.866], [6.038, 7.688, 2.983], [3.698, 3.13, 0.329], [2.17, 4.711, 1.664], [8.58, 7.188, 3.852], [2.648, 2.172, 3.265], [8.758, 10.396, 9.4], [4.568, 3.187, 5.605], [6.483, 4.675, 3.557], [8.636, 8.505, 1.102], [0.727, 8.968, 0.117], [3.705, 5.823, 4.061], [4.908, 4.98, 8.582], [2.451, 5.219, 6.724]], "O": [[5.945, 5.795, 9.769], [1.125, 4.026, 7.039], [0.199, 7.276, 10.426], [5.674, 7.553, 1.081], [4.937, 9.068, 3.104], [10.773, 2.382, 9.307], [6.088, 4.109, 5.146], [0.696, 9.424, 6.641], [2.942, 10.126, 4.762], [4.745, 3.506, 9.768], [1.828, 9.014, 9.356], [9.221, 7.709, 5.419], [5.25, 5.883, 3.163], [1.317, 10.57, 0.773], [1.695, 6.75, 6.474], [10.469, 7.28, 7.788], [3.759, 9.463, 0.234], [7.844, 9.298, 10.521], [0.005, 10.27, 4.004], [6.38, 1.1, 8.017], [3.937, 2.059, 6.805], [9.057, 0.935, 2.313], [4.17, 2.029, 4.271], [5.653, 8.647, 9.146], [8.393, 10.792, 4.96], [3.521, 5.674, 1.025], [8.46, 6.897, 0.211], [8.558, 1.202, 10.075], [10.299, 9.586, 9.507], [3.254, 3.343, 2.055], [8.842, 3.819, 0.821], [0.928, 7.869, 4.455], [3.549, 4.701, 5.432], [9.588, 3.188, 3.772], [3.364, 0.588, 2.452], [3.596, 7.222, 9.814], [5.471, 10.711, 5.549], [8.002, 5.529, 3.333], [7.77, 8.2, 2.596], [1.045, 1.633, 2.521], [7.839, 3.596, 8.676], [4.093, 0.054, 8.634], [3.421, 8.635, 7.184], [8.908, 10.645, 7.516], [7.941, 7.134, 8.539], [10.197, 9.214, 1.399], [5.584, 3.655, 7.498], [5.491, 6.37, 7.267], [10.056, 6.6, 2.764], [6.924, 9.044, 6.9], [10.229, 4.776, 9.384], [10.621, 5.294, 5.15], [3.112, 4.914, 8.298], [2.094, 3.93, 10.727], [9.271, 3.185, 6.552], [2.191, 5.787, 3.153], [7.233, 1.981, 5.532], [7.965, 5.448, 6.454], [7.037, 3.157, 2.834], [1.593, 3.069, 4.445], [3.869, 1.452, 10.76], [1.841, 7.928, 1.517], [3.72, 7.434, 4.706], [6.752, 7.341, 4.687], [6.335, 0.562, 3.095], [0.066, 1.383, 5.92], [2.512, 2.157, 8.746], [0.435, 4.542, 1.82]], "Ta": [[7.454, 3.674, 6.703], [4.562, 10.762, 3.85], [10.145, 10.575, 5.809], [6.996, 7.148, 6.582], [9.686, 6.546, 9.411], [9.068, 2.975, 9.905], [1.445, 3.554, 8.969], [7.032, 0.087, 6.555], [10.796, 0.179, 2.284], [0.056, 3.45, 5.416], [4.566, 1.905, 8.524], [3.676, 7.489, 0.793], [6.673, 7.425, 10.11], [3.78, 9.086, 8.962], [7.738, 1.595, 3.583], [2.482, 8.485, 5.536], [9.531, 4.568, 2.444]]}}, "run_times": ["melt and quench on the learned potential PET-MAD-S 1.6 (with VASP's single points, to correct its pressure), 6 runs (102 to 103 atoms): 5,646 to 7,808 s each on 4 vCPUs (AMD EPYC).", "r²SCAN+rVV10 relaxation in VASP, 6 runs (102 to 103 atoms): 384 to 3,639 s each on 16 vCPUs (AMD EPYC, Intel Xeon).", "r²SCAN response to a field in VASP, 4 runs (102 to 103 atoms): 899 to 1,480 s each on 16 vCPUs (AMD EPYC, Intel Xeon).", "r²SCAN+rVV10 force constants in VASP, 4 runs (102 to 103 atoms): 444 to 668 s each on 16 vCPUs (AMD EPYC, Intel Xeon).", "r²SCAN+rVV10 elastic constants in VASP, 6 runs (102 to 103 atoms): 708 to 1,520 s each on 16 vCPUs (AMD EPYC, Intel Xeon).", "HSE06 levels in VASP, 4 runs (102 to 103 atoms): 190 to 359 s each on 16 vCPUs (Intel Xeon).", "r²SCAN optical spectrum in VASP, 4 runs (102 to 103 atoms): 437 to 1,013 s each on 16 vCPUs (AMD EPYC, Intel Xeon)."]}